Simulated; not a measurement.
{"formula": "C8H9NO3", "space_group": "P-1", "property": "band gap", "method": {"name": "HSE06, without phonons or spin–orbit coupling, but for the values that name the coupling", "program": "dft", "known_error": ""}, "notes": ["Coordinates of k are in the reciprocal axes of the conventional cell."], "values": {"band_gap_eV": 3.48, "gap_type": "direct", "valence_top_at": "Γ", "conduction_bottom_at": "Γ", "least_direct_gap_eV": 3.48, "band_gap_with_spin_orbit_eV": 3.48}, "structure": {"cell": {"a": 6.997, "b": 7.274, "c": 7.712, "alpha": 98.72, "beta": 97.81, "gamma": 109.29}, "sites": [["C", "2i", 0.0125, 0.2206, 0.2695], ["C", "2i", 0.0377, 0.7174, 0.8813], ["C", "2i", 0.0809, 0.2836, 0.9842], ["C", "2i", 0.0894, 0.7813, 0.575], ["C", "2i", 0.246, 0.222, 1.0052], ["C", "2i", 0.2912, 0.1449, 0.1611], ["C", "2i", 0.4128, 0.3367, 0.7612], ["C", "2i", 0.437, 0.6953, 0.3507], ["H", "2i", 0.0171, 0.3266, 0.5418], ["H", "2i", 0.042, 0.3328, 0.8634], ["H", "2i", 0.1343, 0.9276, 0.5396], ["H", "2i", 0.1685, 0.669, 0.8946], ["H", "2i", 0.2261, 0.7435, 0.6073], ["H", "2i", 0.3831, 0.5697, 0.415], ["H", "2i", 0.3075, 0.7174, 0.2725], ["H", "2i", 0.4582, 0.1277, 0.8964], ["H", "2i", 0.4849, 0.1706, 0.5441], ["O", "2i", 0.1725, 0.1534, 0.2883], ["O", "2i", 0.3277, 0.4574, 0.7416], ["O", "2i", 0.4221, 0.0703, 0.1886], ["N", "2i", 0.3757, 0.2188, 0.8843]], "relaxed_in": "r²SCAN+rVV10", "starting_structure": "a measured one from the Crystallography Open Database"}, "ground_state": {"method": "r²SCAN+rVV10", "program": "dft", "energy_above_hull_meV_per_atom": 186, "band_gap_eV": 2.71, "magnetic_order": "none"}, "notes_on_the_results": {"notes": ["The valence bands are as high at the zone-boundary point k = (0, 0.5, 0), to within 0.01 eV.", "Spin–orbit coupling doesn't change the gap in r²SCAN on this structure, and so is taken not to change HSE06's.", "The remaining notes are on the crystal's structure and ground state.", "Its volume ends 6% smaller than in the measured structure from which it began. The calculation leaves out thermal and zero-point expansion."]}, "run_times": {"this_property": ["HSE06 single point with band energies (42 atoms, 36 k-points, bands at 6 k-points): 38 s on 16 vCPUs (Intel Xeon).", "r²SCAN single point, 2 runs (42 atoms): 6 s (36 k-points) and 16 s (120 k-points) on 16 vCPUs (Intel Xeon).", "r²SCAN single point with band energies, 2 runs (42 atoms, 36 k-points): 7 s (bands at 31 k-points) and 17 s (bands at 139 k-points) on 16 vCPUs.", "r²SCAN+SOC single point with band energies (42 atoms, 36 k-points, with a search for the band edges over many further k-points): 15 s on 16 vCPUs (AMD EPYC).", "Together these used 26 vCPU-minutes.", "Of these, the runs added for a study of the band edges with spin–orbit coupling (methods run: r²SCAN, r²SCAN+SOC) used 16 vCPU-minutes.", "A calculation may also rest on runs that weren't added for it."]}}